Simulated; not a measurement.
{"series": "Grain boundaries in Ag (fcc): symmetric tilt about [11-2]", "what_changes": "the tilt angle, which is 0° on (1-10)", "about": "These values are gathered from the members' own records, and the series may have further members that aren't given here. A pair of members is compared in the methods that have both. The methods disagree on it if two put it in opposite orders, each by more than any stated margin, and it's otherwise too close to tell if one is within that margin. Signs are counted likewise. A percentage is null where the mean size is within the margin. Agreement between methods doesn't show that they're right.", "quantities": [{"quantity": "the boundary's energy, in J/m²", "methods_and_checks": ["DFT at 0 K in the DFT code, on the lowest form that a search with potentials found, but for any that was set aside. r²SCAN relaxed it, and PBEsol and RPBE are single points, scaled to their own bulk volumes. The parted faces keep the boundary's repeat, with no larger reconstruction, and may keep part of the boundary. This sort missed its lab check, of clean boundaries in metals. The median of three of our higher-energy boundaries stood for a polycrystal. The energies were measured hot, and ours are at 0 K. Works of separation are unchecked."], "members": [{"member": "23.1°, Σ75 (7-51)[11-2] symmetric tilt boundary", "note": "Few or none of the search's random starts led straight to this form, so a lower one may well exist.", "r²SCAN": 0.413, "PBEsol": 0.488, "RPBE": 0.328}, {"member": "44.4°, Σ21 (4-21)[11-2] symmetric tilt boundary", "r²SCAN": 0.502, "PBEsol": 0.601, "RPBE": 0.396}, {"member": "63.0°, Σ11 (113)[1-10] symmetric tilt boundary", "r²SCAN": 0.181, "PBEsol": 0.221, "RPBE": 0.145}, {"member": "78.5°, Σ15 (5-12)[11-2] symmetric tilt boundary", "r²SCAN": 0.542, "PBEsol": 0.647, "RPBE": 0.43}, {"member": "85.1°, Σ59 (7-13)[11-2] symmetric tilt boundary", "r²SCAN": 0.581, "PBEsol": 0.701, "RPBE": 0.458}, {"member": "101.5°, Σ5 (210)[001] symmetric tilt boundary", "r²SCAN": 0.581, "PBEsol": 0.707, "RPBE": 0.462}, {"member": "122.9°, Σ35 (513)[11-2] symmetric tilt boundary", "r²SCAN": 0.457, "PBEsol": 0.548, "RPBE": 0.358}, {"member": "135.6°, Σ7 (321)[-111] symmetric tilt boundary", "r²SCAN": 0.533, "PBEsol": 0.647, "RPBE": 0.422}, {"member": "143.8°, Σ83 (735)[11-2] symmetric tilt boundary", "r²SCAN": 0.548, "PBEsol": 0.665, "RPBE": 0.432}, {"member": "149.6°, Σ29 (423)[11-2] symmetric tilt boundary", "r²SCAN": 0.535, "PBEsol": 0.649, "RPBE": 0.42}, {"member": "180.0°, Σ3 (111)[1-10] symmetric tilt boundary", "r²SCAN": 0.007, "PBEsol": 0.009, "RPBE": 0.005}], "agreement": {"margin": 0.02, "all methods": {"on_each_member's_sign": {"agree": 10, "disagree": 0, "too_close_to_tell": 1}, "on_each_pair's_order": {"agree": 48, "disagree": 0, "too_close_to_tell": 7}}, "PBEsol against r²SCAN": {"on_each_member's_sign": {"agree": 10, "disagree": 0, "too_close_to_tell": 1}, "on_each_pair's_order": {"agree": 48, "disagree": 0, "too_close_to_tell": 7}, "mean_difference": 0.0912, "mean_absolute_difference_as_percent_of_the_mean_size": 20.6, "mean_absolute_difference_in_changes_between_members_as_percent_of_their_mean_size": 22.2}, "RPBE against r²SCAN": {"on_each_member's_sign": {"agree": 10, "disagree": 0, "too_close_to_tell": 1}, "on_each_pair's_order": {"agree": 48, "disagree": 0, "too_close_to_tell": 7}, "mean_difference": -0.0931, "mean_absolute_difference_as_percent_of_the_mean_size": 21.0, "mean_absolute_difference_in_changes_between_members_as_percent_of_their_mean_size": 21.0}}}, {"quantity": "the work of separation, in J/m²", "methods_and_checks": ["DFT at 0 K in the DFT code, on the lowest form that a search with potentials found, but for any that was set aside. r²SCAN relaxed it, and PBEsol and RPBE are single points, scaled to their own bulk volumes. The parted faces keep the boundary's repeat, with no larger reconstruction, and may keep part of the boundary. This sort missed its lab check, of clean boundaries in metals. The median of three of our higher-energy boundaries stood for a polycrystal. The energies were measured hot, and ours are at 0 K. Works of separation are unchecked."], "members": [{"member": "23.1°, Σ75 (7-51)[11-2] symmetric tilt boundary", "note": "Few or none of the search's random starts led straight to this form, so a lower one may well exist.", "r²SCAN": 1.78, "PBEsol": 1.95, "RPBE": 1.04}, {"member": "44.4°, Σ21 (4-21)[11-2] symmetric tilt boundary", "r²SCAN": 1.7, "PBEsol": 1.85, "RPBE": 0.98}, {"member": "63.0°, Σ11 (113)[1-10] symmetric tilt boundary", "r²SCAN": 1.94, "PBEsol": 2.14, "RPBE": 1.18}, {"member": "78.5°, Σ15 (5-12)[11-2] symmetric tilt boundary", "r²SCAN": 1.65, "PBEsol": 1.79, "RPBE": 0.94}, {"member": "85.1°, Σ59 (7-13)[11-2] symmetric tilt boundary", "r²SCAN": 1.62, "PBEsol": 1.75, "RPBE": 0.91}, {"member": "101.5°, Σ5 (210)[001] symmetric tilt boundary", "r²SCAN": 1.65, "PBEsol": 1.77, "RPBE": 0.93}, {"member": "122.9°, Σ35 (513)[11-2] symmetric tilt boundary", "r²SCAN": 1.74, "PBEsol": 1.9, "RPBE": 1.0}, {"member": "135.6°, Σ7 (321)[-111] symmetric tilt boundary", "r²SCAN": 1.64, "PBEsol": 1.77, "RPBE": 0.93}, {"member": "143.8°, Σ83 (735)[11-2] symmetric tilt boundary", "r²SCAN": 1.58, "PBEsol": 1.69, "RPBE": 0.88}, {"member": "149.6°, Σ29 (423)[11-2] symmetric tilt boundary", "r²SCAN": 1.54, "PBEsol": 1.65, "RPBE": 0.86}, {"member": "180.0°, Σ3 (111)[1-10] symmetric tilt boundary", "r²SCAN": 1.84, "PBEsol": 2.03, "RPBE": 1.11}], "agreement": {"margin": 0.04, "all methods": {"on_each_member's_sign": {"agree": 11, "disagree": 0}, "on_each_pair's_order": {"agree": 44, "disagree": 0, "too_close_to_tell": 11}}, "PBEsol against r²SCAN": {"on_each_member's_sign": {"agree": 11, "disagree": 0}, "on_each_pair's_order": {"agree": 45, "disagree": 0, "too_close_to_tell": 10}, "mean_difference": 0.146, "mean_absolute_difference_as_percent_of_the_mean_size": 8.6, "mean_absolute_difference_in_changes_between_members_as_percent_of_their_mean_size": 26.5}, "RPBE against r²SCAN": {"on_each_member's_sign": {"agree": 11, "disagree": 0}, "on_each_pair's_order": {"agree": 44, "disagree": 0, "too_close_to_tell": 11}, "mean_difference": -0.72, "mean_absolute_difference_as_percent_of_the_mean_size": 42.4, "mean_absolute_difference_in_changes_between_members_as_percent_of_their_mean_size": 18.6}}}, {"quantity": "the excess volume, in Å³/Å²", "methods_and_checks": ["DFT at 0 K in the DFT code, on the lowest form that a search with potentials found, but for any that was set aside. r²SCAN relaxed it, and PBEsol and RPBE are single points, scaled to their own bulk volumes. The parted faces keep the boundary's repeat, with no larger reconstruction, and may keep part of the boundary. This sort missed its lab check, of clean boundaries in metals. The median of three of our higher-energy boundaries stood for a polycrystal. The energies were measured hot, and ours are at 0 K. Works of separation are unchecked."], "members": [{"member": "23.1°, Σ75 (7-51)[11-2] symmetric tilt boundary", "note": "Few or none of the search's random starts led straight to this form, so a lower one may well exist.", "r²SCAN": 0.27}, {"member": "44.4°, Σ21 (4-21)[11-2] symmetric tilt boundary", "r²SCAN": 0.28}, {"member": "63.0°, Σ11 (113)[1-10] symmetric tilt boundary", "r²SCAN": 0.16}, {"member": "78.5°, Σ15 (5-12)[11-2] symmetric tilt boundary", "r²SCAN": 0.35}, {"member": "85.1°, Σ59 (7-13)[11-2] symmetric tilt boundary", "r²SCAN": 0.35}, {"member": "101.5°, Σ5 (210)[001] symmetric tilt boundary", "r²SCAN": 0.32}, {"member": "122.9°, Σ35 (513)[11-2] symmetric tilt boundary", "r²SCAN": 0.29}, {"member": "135.6°, Σ7 (321)[-111] symmetric tilt boundary", "r²SCAN": 0.3}, {"member": "143.8°, Σ83 (735)[11-2] symmetric tilt boundary", "r²SCAN": 0.33}, {"member": "149.6°, Σ29 (423)[11-2] symmetric tilt boundary", "r²SCAN": 0.34}, {"member": "180.0°, Σ3 (111)[1-10] symmetric tilt boundary", "r²SCAN": 0.01}]}]}